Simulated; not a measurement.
{"formula": "Cd2Sn2SbP3", "space_group": "C2", "property": "point defect", "of": {"defect": "P on Sb's site"}, "method": {"name": "r²SCAN+rVV10 supercell at one k-point, searched from several starting structures in PBEsol, corrected for its size, and set against HSE06's band edges", "program": "VASP 6.6.1, with our DFT code for the band edges and the permittivity, and pydefect 0.10.1 for the correction"}, "notes": ["An electron that might trap itself beside it wasn't sought. Only the nearest neighbours are listed, so longer bonds may be left out."], "caution": "Some of these results are doubtful; see the notes after them.", "values": {"host_band_gap_eV": 0.8, "stable_charges": [0], "transition_levels": [], "formation_energy_with_fermi_level_at_valence_band_top_eV": {"0": -0.12}, "formation_energy_with_fermi_level_in_mid_gap_eV": -0.12, "growth_for_these_energies": {"favours_the_defect": "most", "chemical_potentials_from_elements_at_0_K_eV": {"P": -0.22, "Sb": 0.0}, "in_equilibrium_with": ["the phases into which the crystal would decompose, in its place", "solid CdSnP₂ from the Materials Project", "solid CdSnSb₂ from the Materials Project"]}}, "structure": {"cell": {"a": 13.273, "b": 6.029, "c": 6.097, "beta": 116.65}, "sites": [["Cd", "4c", 0.1358, 0, 0.8632], ["Sn", "4c", 0.1286, 0.5332, 0.3909], ["Sb", "2a", 0, 0.2603, 0], ["P", "2b", 0, 0.7672, 0.5], ["P", "4c", 0.2505, 0.2739, 0.7393]], "relaxed_in": "r²SCAN+rVV10", "starting_structure": "a calculated one from the Open Quantum Materials Database"}, "ground_state": {"method": "r²SCAN+rVV10", "program": "our DFT code", "energy_above_hull_meV_per_atom": 25, "magnetic_order": "none"}, "notes_on_the_results": {"notes": ["Its formation energy is below zero at every Fermi level, so either the crystal takes up this defect in bulk, or a competing phase that would limit it isn't listed.", "Charges from +2 to −2 were calculated, in a supercell of 48 atoms whose images lie 11.3 Å apart. There, at one mean-value k-point, away from Γ, VASP relaxed 17 defect structures with PBEsol, and then, with r²SCAN+rVV10, the best at each charge that the defect held. A relaxation stops, often at its first step in the second functional, once it is predicted to gain under 4 meV more in the first or 8 meV in the second, and that gain is counted. One that runs out of steps may have up to 50 meV left. The size correction (after Kumagai and Oba) uses a static permittivity of 13.3 to 14.7 by axis, from our DFT code's perturbation theory with r²SCAN. That functional gives this crystal a direct gap of only 0.48 eV, so the permittivity is a rough one, from a coarse k-mesh that avoids the points of high symmetry.", "Aligned by the mean electrostatic potential, HSE06's valence-band top lies 0.21 eV below r²SCAN+rVV10's, and its conduction-band bottom 0.14 eV above r²SCAN+rVV10's, whose gap is 0.45 eV with the supercell's settings. These values leave out spin–orbit coupling, which narrows the ground state's gap by 0.05 eV. Unless it is said below, a deep level stays put while those edges move, so its depth changes by that edge's shift.", "The defect is neutral at every Fermi level, with no level in the gap.", "At a charge of 0, it has 2 Sn at 2.55 Å and 2 Cd at 2.59 Å, where Sb had 2 Sn at 2.77 Å and 2 Cd at 2.78 Å.", "These energies put the crystal 25 meV per atom above its competing phases of other formulas, which is within the functional's error, so it is taken as level with them, which narrows the chemical potentials' range or fixes them.", "These numbers aren't settled, and are only for information. With the Fermi level at the valence-band top, the formation energy came out at 1.79 eV at a charge of +2.", "With the Fermi level at the valence-band top, the formation energy is 3.18 eV at a charge of −2. By these runs that charge is never stable, and in a larger cell the defect may not keep it.", "The remaining notes are on the crystal's structure and ground state.", "In r²SCAN+rVV10, a gap as narrow as this crystal's is often half the real one, or less."], "on_the_method": {"known_error": "This sort of defect wasn't checked systematically, but donors' levels deeper than 0.1 eV were 0.4 eV from measured ones on average, and anion vacancies' 0.6 eV; formation energies were 0.5 eV off for Schottky and Frenkel pairs, nearly all in halides, and a like calculation of neutral oxygen vacancies was 0.8 eV off."}}, "run_times": {"this_property": ["Our DFT code, r²SCAN single point, 2 runs (8 atoms): 21 s (50 k-points) and 29 s (200 k-points) on 4 vCPUs.", "Our DFT code, r²SCAN single point with band energies, 2 runs (8 atoms, 120 k-points): 11 s (bands at 5 k-points) and 71 s (bands at 180 k-points) on 4 vCPUs.", "Our DFT code, HSE06 single point with band energies (8 atoms, 75 k-points, bands at 1 k-point): 83 s on 16 vCPUs (AMD EPYC).", "Our DFT code, r²SCAN single point with band energies (8 atoms, 5×5×5 k-mesh, bands at 4 k-points): 10 s on 4 vCPUs (AMD EPYC 9R45).", "Our DFT code, r²SCAN DFPT permittivity and Born charges with their ground state (8 atoms, 48 k-points): 8.2 min on 4 vCPUs (Intel Xeon Platinum 8488C).", "Our DFT code, r²SCAN DFPT Γ-point phonons with their ground state (8 atoms, 48 k-points): 40 min on 4 vCPUs (Intel Xeon 6975P-C).", "pydefect, finite-size charge corrections, 15 runs: 2 to 3 s each on 4 vCPUs (AMD EPYC), summing to 35 s.", "Its runs, timed or not, include those on the perfect crystal, and any on an element, but not those behind its hull of competing phases."]}}